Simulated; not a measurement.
{"formula": "VWO4", "space_group": "P-1", "property": "effective masses", "method": {"name": "r²SCAN+U without spin–orbit coupling or phonons, as the bare bands' conductivity masses, averaged over each edge's carriers at 300 K", "program": "The DFT code and BoltzTraP2 26.3.1"}, "notes": ["A carrier's mass is the harmonic mean over directions.", "The distance to the next band is the least at one k-point, among the states within 0.1 eV of the edge.", "Spin–orbit coupling on its heavy atoms can change the masses markedly.", "The moments are held in their order, which a real crystal may have lost at 300 K. Another order, even of nearly the same energy, can halve or double a heavy mass.", "These masses can depend strongly on the U, and with the same U two codes differed by a quarter in one of our tests. Real carriers in such a crystal may hop as small polarons, which are left out.", "The remaining notes are on the crystal's structure and ground state.", "The gap in r²SCAN+U may be too narrow, but a U on Mo or W can also open a gap in a crystal that is really a metal.", "The magnetic orders were compared without spin–orbit coupling, which is strong on W, and can change which is lowest.", "r²SCAN+U can choose the wrong magnetic order, or give one to a crystal that really has none."], "caution": "Some of these results are doubtful; see the notes after them.", "values": {"electron_mass_mₑ": 2.4, "electron_masses_by_direction_mₑ": {"at 9° from c": 1.1, "at 9° from the normal to the bc plane": 3.2, "normal to the ac plane": 31}, "electron_density_of_states_mass_mₑ": 4.2, "effective_density_of_conduction_states_at_300_K_per_cm3": 2.2e+20, "distance_to_the_next_conduction_band_of_its_spin_eV": 0.06, "hole_mass_mₑ": 6.9, "hole_masses_by_direction_mₑ": {"at 20° from a": 4.8, "at 22° from c": 6.5, "at 19° from the normal to the ac plane": 14}, "hole_density_of_states_mass_mₑ": 6.3, "effective_density_of_valence_states_at_300_K_per_cm3": 4e+20, "distance_to_the_next_valence_band_of_its_spin_eV": 0.12}, "structure": {"cell": {"a": 4.61, "b": 5.147, "c": 5.496, "alpha": 88.43, "beta": 90.14, "gamma": 89.74}, "sites": [["V", "2i", -0.0075, 0.2546, 0.1525], ["W", "2i", 0.4984, 0.7566, 0.3334], ["O", "2i", 0.2255, 0.5899, 0.1257], ["O", "2i", 0.2298, 0.0967, 0.8717], ["O", "2i", 0.2743, 0.0787, 0.3769], ["O", "2i", 0.2853, 0.5924, 0.621]], "relaxed_in": "r²SCAN+U (U = 1 eV on V and 3 eV on W)", "starting_structure": "a calculated one from the Open Quantum Materials Database"}, "ground_state": {"method": "r²SCAN+U", "program": "dft", "energy_above_hull_meV_per_atom": 35, "magnetic_order": "antiferromagnetic"}, "notes_on_the_results": {"notes": ["The magnetic cell is twice as large as the crystal's primitive cell. That folds the bands, so the next band can be the same one, brought from another wavevector.", "The remaining notes are on the crystal's structure and ground state.", "The crystal lies 35 meV per atom above another structure of this formula, one built by analogy with a form of CrWO₄, in space group Cmmm.", "A U works against bonds between atoms of Mo or W, and favours moments in their place: in our tests with r²SCAN, it removed the pairs of MoO₂'s measured structure, and took the real La₂Mo₂O₇ from 9 to 67 meV per atom above the hull. Here such atoms have moments and lie near enough to bond, so those moments, the structure and any gap may be false, and the crystal may seem more stable than it is."], "on_the_method": {"known_error": "We have no test on magnets or on bands as narrow as its holes', whose masses depend strongly on the functional and the U, and whose real carriers often hop as small polarons."}}, "run_times": {"this_property": ["r²SCAN+U single point with band energies, 5 runs (24 atoms, 160 k-points, spin-polarised): from 40 s (bands at 100 k-points) to 90 s (bands at 320 k-points) on 16 vCPUs (AMD EPYC), summing to 6.1 min.", "BoltzTraP2, band interpolation and Boltzmann transport (24 atoms, 16 bands, 618 irreducible k-points): 8 s on 4 vCPUs (AMD EPYC).", "Together these used 99 vCPU-minutes."]}}